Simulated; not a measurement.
{"formula": "Y2Te3", "space_group": "Fddd", "property": "lattice thermal conductivity", "of": {"temperature_K": 300}, "method": {"name": "the phonons' Boltzmann equation with three-phonon, four-phonon and isotope scattering, and wave-like tunnelling between branches, on forces from r²SCAN+rVV10", "program": "The DFT code, phono3py 4.13 and FourPhonon 1.3, with our own scripts for the force constants", "known_error": "In our test of r²SCAN near 300 K on 44 crystals that are bonded in three dimensions, it lay typically 13% above single crystals' measured values and 50% above polycrystals', and one in ten was off by a factor of 2."}, "notes": ["The conductivity is a mean over directions, for the perfect lattice as it is at 0 K, whether or not that survives to this temperature.", "The force constants were fitted to the forces in 70 randomly displaced supercells, with Born charges found by perturbation theory with r²SCAN.", "The strongest bonds set the cubic forces' share, which says little of a loosely held atom.", "The carriers' medians are weighted by the heat that each mode carries, and that of the free path needn't be the product of the other two. These medians follow whichever modes still carry the heat, so more scattering can raise them.", "Branches are counted from the lowest at each wavevector.", "The phonons' mesh has 300 wavevectors, and a listed mode's share of the heat is that of all its equivalent wavevectors together. The modes nearest Γ also stand for the longer waves that the mesh misses, so their shares, and those of the lowest frequencies, depend on the mesh.", "Tunnelling between branches is in the conductivity, and is left out of the shares of the heat and of the medians.", "An element's sites are numbered in the order in which the structure lists them.", "Wavevectors q are in the reciprocal axes of the conventional cell.", "The values leave out spin–orbit coupling.", "The remaining notes are on the crystal's structure and ground state.", "Without spin–orbit coupling, a narrow gap in r²SCAN+rVV10 of a compound of Sb, Te, Hg or Tl can be too wide as well as too narrow.", "With spin–orbit coupling a gap in r²SCAN+rVV10 is usually too narrow, so it needn't be nearer the real one than the gap without."], "caution": "The crystal's structure or ground state is in some doubt; see the notes after the results.", "structure": {"origin_choice": 2, "cell": {"a": 8.683, "b": 12.256, "c": 26.016}, "sites": [["Y", "16g", 0.125, 0.125, 0.042], ["Y", "16g", 0.125, 0.125, 0.3755], ["Te", "16e", 0.3774, 0.125, 0.125], ["Te", "32h", 0.1242, 0.3757, 0.2081]], "relaxed_in": "r²SCAN+rVV10", "starting_structure": "a calculated one from the Materials Project"}, "values": {"conductivity_W_per_m_K": 2.9, "conductivity_by_axis_W_per_m_K": {"a": 2.8, "b": 3.1, "c": 2.8}, "isotopically_pure_conductivity_W_per_m_K": 2.9, "conductivity_in_100_nm_grains_W_per_m_K": 1.6, "conductivity_by_axis_within_one_100_nm_grain_W_per_m_K": {"a": 1.5, "b": 1.8, "c": 1.5}, "frequency_below_which_heat_is_carried_in_100_nm_grains_cm-1": {"50%": 40, "90%": 115}, "percent_of_heat_by_the_lowest_three_branches_in_100_nm_grains": 49, "lattice_thermal_diffusivity_mm2_per_s": 2.5, "isochoric_heat_capacity_MJ_per_m3_K": 1.16, "heat_carriers": {"median_free_path_nm": 73, "median_speed_km_per_s": 1.7, "median_lifetime_ps": 34, "percent_of_heat_capacity_that_carries_half_the_heat": 0.78}, "frequency_below_which_heat_is_carried_cm-1": {"50%": 30, "90%": 84}, "percent_of_heat_by_frequency_cm-1": {"0 to 20": 28, "20 to 40": 41, "40 to 60": 15, "60 to 80": 6, "80 to 100": 4, "100 to 120": 2, "over 120": 5}, "percent_of_heat_by_branch": {"1": 30, "2": 19, "3": 19, "4": 6, "5": 5, "6": 2, "7 to 60": 19}, "modes_that_carry_the_most_heat": [{"branch": 1, "at": "q = (0, 1/5, 0)", "equivalent_wavevectors": 2, "frequency_cm-1": 10, "speed_km_per_s": 1.8, "lifetime_ps": 420, "percent_of_heat": 3.4}, {"branch": 2, "at": "q = (0, 1/5, 0)", "equivalent_wavevectors": 2, "frequency_cm-1": 10, "speed_km_per_s": 1.8, "lifetime_ps": 420, "percent_of_heat": 3.4}, {"branch": 1, "at": "q = (0, 0, 1/3)", "equivalent_wavevectors": 2, "frequency_cm-1": 8, "speed_km_per_s": 1.9, "lifetime_ps": 580, "percent_of_heat": 3.3}, {"branch": 1, "at": "q = (1/5, 0, 0)", "equivalent_wavevectors": 2, "frequency_cm-1": 14, "speed_km_per_s": 1.8, "lifetime_ps": 260, "percent_of_heat": 3.1}, {"branch": 1, "at": "q = (1/5, 0, 1/3)", "equivalent_wavevectors": 4, "frequency_cm-1": 16, "speed_km_per_s": 1.7, "lifetime_ps": 180, "percent_of_heat": 3.0}, {"branch": 3, "at": "q = (0, 0, 1/3)", "equivalent_wavevectors": 2, "frequency_cm-1": 15, "speed_km_per_s": 3.6, "lifetime_ps": 110, "percent_of_heat": 2.4}, {"branch": 3, "at": "q = (1/5, 1/5, 0)", "equivalent_wavevectors": 4, "frequency_cm-1": 30, "speed_km_per_s": 2.9, "lifetime_ps": 57, "percent_of_heat": 2.4}, {"branch": 3, "at": "q = (1/5, 0, 0)", "equivalent_wavevectors": 2, "frequency_cm-1": 24, "speed_km_per_s": 2.9, "lifetime_ps": 74, "percent_of_heat": 2.2}], "heat_capacity_weighted_anharmonic_linewidth_percent_of_frequency": 0.98, "cubic_forces_at_classical_thermal_displacements_percent_of_harmonic": 19, "four_phonon_percent_of_heat_carrying_phonons_scattering": 5, "tunnelling_percent_of_conductivity": 6}, "ground_state": {"method": "r²SCAN+rVV10", "program": "dft", "energy_above_hull_meV_per_atom": 0, "magnetic_order": "none"}, "notes_on_the_results": {"notes": ["The conductivity would be 6% higher without four-phonon scattering, and 5% higher in the relaxation-time approximation.", "Our own correction for the longest sound waves, which phono3py's mesh samples poorly, gives 14% of the conductivity.", "The grains' walls are taken to scatter every phonon. The conductivity in grains includes 0.18 W/(m K) of tunnelling, which was calculated again with the walls' scattering added to the modes' widths. The values by axis within one grain include tunnelling.", "Tunnelling isn't calculated again for the mean values without four-phonon scattering and with one isotope of each element, but is held at 0.18 W/(m K).", "By the fitted force constants, the lowest optical mode at Γ is 37 cm⁻¹, moving the atoms mostly along b, with 62% of its kinetic energy on Te (33% on Te1 and 29% on Te2) and 38% on Y (27% on Y2 and 11% on Y1); and the lowest mode of the waves that double the cell, at the zone-boundary point q = (0, 0, 1), is 23 cm⁻¹, moving the atoms mostly along b, with 67% of its kinetic energy on Te (43% on Te2 and 25% on Te1) and 33% on Y (18% on Y2 and 15% on Y1). Under 40 cm⁻¹ the fit can be off by tens of cm⁻¹, and can hide a weak instability. A mode can be low because its atoms are heavy, so these shares needn't show which atom is held most loosely.", "A separate calculation of its harmonic spectrum, by frozen waves, found no imaginary mode at its own wavevectors.", "The remaining notes are on the crystal's structure and ground state.", "The ground state's band edges weren't searched for again with spin–orbit coupling, so its gap with that may be too wide."]}, "run_times": {"this_property": ["Drawing of randomly displaced supercells: 1 s on 4 vCPUs (AMD EPYC).", "r²SCAN+rVV10 single point, 74 runs: from 12 s (60 atoms, 4 k-points) to 82 s (100 atoms, 2×2×2 k-mesh) on 16 vCPUs, summing to 41 min.", "r²SCAN DFPT permittivity and Born charges with their ground state (20 atoms, 32 k-points, 216-point k-mesh for the density and further k-points of its own for the field's response): 3.5 min on 16 vCPUs (AMD EPYC).", "phono3py and FourPhonon, phonon Boltzmann transport with three-phonon scattering and randomly sampled four-phonon processes, after a fit of force constants to given forces (20 atoms, 300 three-phonon q-points): 4.0 min on 16 vCPUs (AMD EPYC).", "Together these used 13 vCPU-hours."]}}